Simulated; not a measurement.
{"material": "amorphous Ta₆₇Ba₃₃ oxide", "nominal_atomic_percent": {"Ba": 10.98, "O": 66.72, "Ta": 22.3}, "how_its_cells_were_made": "The learned potential PET-MAD-S 1.6 cooled 6 melts of about 99 atoms (starting temperature 4200 to 4500 K) at 91 to 99 K/ps, with its pressure corrected to DFT's, to 45% of their starting temperature, and then to 300 K in a few ps. VASP, in r²SCAN+rVV10 without spin, then relaxed each glass's atoms and volume at 0 K. Springs kept the hot anions from pairing. So fast a quench leaves more disorder than a real glass has, and the composition may really crystallise or unmix.", "cell": "Number 5 of 6. One cell's values scatter about the glass's.", "atoms_in_the_cell": {"Ba": 11, "O": 66, "Ta": 22}, "structure": {"method": "A learned potential's quench, last relaxed in r²SCAN+rVV10 by our DFT code.", "cubic_cell_side_angstrom": 11.604, "positions_angstrom": {"Ba": [[4.41, 9.99, 5.4], [1.86, 3.88, 0.3], [11.13, 7.49, 2.66], [8.29, 8.38, 5.5], [6.79, 1.44, 4.48], [2.99, 11.46, 9.99], [3.8, 7.8, 0.79], [8.17, 4.65, 6.87], [9.9, 11.39, 8.42], [9.95, 3.62, 2.66], [9.07, 3.4, 10.59]], "O": [[6.21, 0.04, 2.24], [10.73, 11.57, 5.92], [10.89, 9.09, 4.71], [9.08, 5.88, 1.86], [1.99, 3.0, 2.77], [8.64, 8.43, 2.69], [8.54, 0.61, 10.53], [10.38, 3.72, 5.66], [0.6, 10.31, 7.5], [3.07, 3.12, 4.99], [9.51, 5.97, 9.46], [0.09, 4.84, 7.76], [10.36, 6.49, 5.86], [5.59, 0.39, 11.17], [7.73, 10.46, 0.42], [7.21, 7.26, 8.85], [5.33, 3.77, 9.39], [7.67, 3.98, 4.23], [8.64, 1.65, 6.48], [4.17, 2.3, 0.71], [5.61, 2.43, 6.67], [0.69, 6.84, 10.86], [3.62, 10.7, 0.82], [3.18, 0.82, 5.82], [3.7, 4.33, 7.35], [1.48, 11.19, 4.19], [7.08, 10.26, 4.27], [0.47, 1.98, 4.65], [1.6, 2.55, 7.34], [7.59, 7.21, 11.51], [6.65, 0.34, 8.66], [1.47, 9.34, 9.78], [4.67, 6.46, 7.78], [1.23, 7.08, 8.08], [2.26, 5.75, 2.17], [5.47, 3.38, 2.83], [6.13, 8.93, 7.03], [9.3, 1.57, 3.87], [9.22, 10.97, 2.26], [10.64, 2.23, 8.6], [1.87, 8.95, 5.92], [4.23, 4.92, 11.44], [3.65, 0.81, 3.04], [8.33, 9.55, 9.59], [11.47, 4.4, 10.22], [5.64, 9.52, 9.94], [1.99, 5.54, 5.56], [4.38, 7.05, 10.03], [6.24, 8.64, 1.89], [4.1, 5.32, 4.02], [10.94, 10.7, 11.19], [1.06, 8.79, 1.03], [2.32, 4.73, 9.47], [4.03, 1.63, 8.5], [5.86, 5.23, 5.74], [0.29, 5.02, 3.87], [9.98, 8.16, 0.05], [10.11, 1.71, 0.85], [3.63, 9.21, 8.07], [1.41, 1.98, 10.16], [6.93, 3.24, 0.32], [7.08, 6.67, 3.81], [4.06, 7.57, 5.51], [6.08, 5.61, 1.81], [7.65, 3.02, 8.61], [10.65, 8.1, 9.24]], "Ta": [[7.47, 10.03, 2.44], [6.05, 2.17, 8.46], [4.61, 0.51, 1.38], [2.23, 1.47, 4.19], [6.18, 4.98, 3.84], [0.11, 8.83, 11.1], [8.74, 7.74, 10.08], [7.6, 6.99, 1.84], [5.52, 8.13, 8.57], [9.54, 0.01, 0.49], [4.09, 5.22, 9.36], [0.47, 10.23, 5.46], [6.89, 10.93, 10.32], [11.58, 5.18, 5.85], [5.39, 3.84, 0.95], [11.48, 6.21, 9.3], [1.82, 8.84, 7.88], [10.16, 1.72, 5.44], [3.42, 2.47, 6.89], [4.0, 5.86, 5.98], [0.61, 3.07, 8.93], [2.24, 4.67, 3.65]]}}, "density": {"method": "The volume that VASP's r²SCAN+rVV10 gave after the learned potential's quench.", "known_error": "It was 4% from the measured density (root mean square) in 45 oxide glasses and dense films.", "g_per_cm3": 6.96}, "thermal_conductivity": {"method": "Calculated by the harmonic theory of Allen and Feldman, in r²SCAN+rVV10 without spin, by our plane-wave PAW DFT code. That relaxed the cell's atoms again at its volume, to 0.003 eV/Å, and found its force constants by perturbation theory, at 500 eV and Γ. They were interpolated to 4×4×4 wavevectors, with the long-ranged forces of the Born charges. A mode's diffusivity sums its couplings to the others by the heat flux, and we gave that sum's delta function a Gaussian's standard deviation of 0.97 meV, which is four spacings of the lower half of the modes. The modes have Bose–Einstein statistics, and the structure is frozen at every temperature. Anharmonicity, the long free paths of sound waves, any electrons' heat and a film's interfaces are left out.", "known_error": "It usually reads low, and it failed its check on films. For about 55 bulk oxide glasses at room temperature, it gave a median 0.8 of the measured value, and 0.65 to 1.1 for eight in ten. About a quarter of those were measured as diffusivities, which we multiplied by our own heat capacities. For 19 oxide and nitride films the median was 0.8 too, but that range was 0.5 to 1.6, and it predicted the changes between one laboratory's films no better than assuming none. In–Zn and In–Ga–Zn oxides read 0.45 to 0.75, and no oxide of Hf or Zr could be checked. Other temperatures are nearly unchecked, and the cold values can be much lower still, as Si₃N₄'s was at 100 K.", "cautions": ["Some of these results are doubtful; see the notes after them."], "at_300_k_w_per_m_k": 0.507, "along_x_y_and_z_at_300_k_w_per_m_k": [0.504, 0.515, 0.504], "by_temperature_w_per_m_k": {"100 K": 0.296, "150 K": 0.374, "200 K": 0.431, "250 K": 0.475, "300 K": 0.507, "400 K": 0.55, "500 K": 0.575, "600 K": 0.59}, "notes_on_the_results": {"cautions": ["In this cell, some interpolated modes away from Γ are imaginary, and are left out."]}}, "dielectric_response": {"method": "Perturbation theory in r²SCAN+rVV10 by our DFT code, on a shifted 2×2×2 mesh, with the ions' part from the harmonic modes at Γ. One soft mode can dominate that part in a cell.", "known_error": "These weren't themselves checked against measurements. In 356 oxide cells both constants were a median 2% above those of a method in VASP, whose static constant erred by about 25% against measured oxides. That one was 1.6 to 1.8 times too high for five of nine films with much La or Zr, and only 0.4 to 0.6 of the four highest measured constants, those of Nb₂O₅, SrTa₂O₆, LaLuO₃ and a bismuth borate.", "electronic_dielectric_constant": 3.75, "static_dielectric_constant": 17.9, "mean_born_charges_e": {"Ba": 2.88, "O": -2.28, "Ta": 5.4}}, "run_times": ["r²SCAN+rVV10 relaxation, perturbation theory with a field and Allen–Feldman sums in our DFT code (99 atoms): 596 s on 16 vCPUs (AMD EPYC)."]}